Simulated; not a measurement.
{"formula": "CaInGaF6", "space_group": "P312", "property": "Raman spectrum", "method": {"name": "harmonic modes at Γ, from force constants, Born charges and Raman tensors by perturbation theory in r²SCAN, with Placzek's formula for a powder's areas at 532 nm and 300 K, off resonance", "program": "The DFT code, with our own scripts for the modes, their symmetries and their areas", "known_error": "In our tests on 40 insulators, half of 110 measured Raman lines were met within 1.4%, and nine in ten within 7%; the line of largest area was the one that is measured strongest in 8 of 10 crystals (whose spectra we took from memory), and no efficiency was set against a measured one."}, "notes": ["Strongest means of largest area. Widths aren't calculated, and a narrow line may stand taller.", "Only a few kinds of bond are examined in naming a mode's motion, so it may also stretch others.", "Stability away from Γ wasn't calculated.", "The remaining notes are on the crystal's structure and ground state.", "The gap of a halide in r²SCAN is typically 25 to 35% too narrow, by our tests."], "values": {"lines_allowed_by_symmetry": 11, "strongest_line_cm-1": 506, "strongest_line_percent_of_area": 56, "strongest_line_efficiency_1e-9_per_cm_per_sr": 66, "total_efficiency_1e-9_per_cm_per_sr": 120, "lines": [{"frequency_cm-1": 53, "symmetry": "E", "area_percent_of_strongest": 4, "kinetic_energy_and_motion": "In 65%, F 21%"}, {"frequency_cm-1": 109, "symmetry": "E", "area_percent_of_strongest": 7, "kinetic_energy_and_motion": "F 97%; turns GaF₆ groups"}, {"frequency_cm-1": 186, "symmetry": "A1", "area_percent_of_strongest": 13, "kinetic_energy_and_motion": "F 100%; bends GaF₆ groups"}, {"frequency_cm-1": 211, "symmetry": "E", "area_percent_of_strongest": 1, "kinetic_energy_and_motion": "F 88%; bends GaF₆ groups"}, {"frequency_cm-1": 257, "symmetry": "E", "area_percent_of_strongest": 8, "kinetic_energy_and_motion": "F 64%, Ca 32%"}, {"frequency_cm-1": 281, "symmetry": "E", "area_percent_of_strongest": "<1", "kinetic_energy_and_motion": "F 52%, Ga 38%; bends GaF₆ groups"}, {"frequency_cm-1": 329, "symmetry": "E", "area_percent_of_strongest": 1, "kinetic_energy_and_motion": "F 97%; stretches Ga–F antisymmetrically"}, {"frequency_cm-1": 359, "symmetry": "E", "area_percent_of_strongest": 6, "kinetic_energy_and_motion": "F 71%, Ca 25%; bends GaF₆ groups"}, {"frequency_cm-1": 374, "symmetry": "A1", "area_percent_of_strongest": 29, "kinetic_energy_and_motion": "F 100%; bends GaF₆ groups"}, {"frequency_cm-1": 459, "symmetry": "E", "area_percent_of_strongest": 8, "kinetic_energy_and_motion": "F 76%, Ga 23%; stretches Ga–F antisymmetrically"}, {"frequency_cm-1": 506, "symmetry": "A1", "area_percent_of_strongest": 100, "kinetic_energy_and_motion": "F 100%; stretches Ga–F symmetrically"}], "optical_modes_by_where_symmetry_allows_them": {"Raman": "3A1", "infrared": "5A2", "Raman and infrared": "8E"}, "mean_electronic_permittivity": 2.42}, "structure": {"cell": {"a": 5.667, "c": 5.632}, "sites": [["Ca", "1a", 0, 0, 0], ["In", "1d", "1/3", "2/3", 0.5], ["Ga", "1e", "2/3", "1/3", 0], ["F", "6l", 0.3794, 0.0661, 0.8098]], "relaxed_in": "r²SCAN", "starting_structure": "a calculated one from the Alexandria database"}, "ground_state": {"method": "r²SCAN", "program": "dft", "energy_above_hull_meV_per_atom": 69, "magnetic_order": "none"}, "notes_on_the_results": {"notes": ["In the vibration at 506 cm⁻¹, with the largest move of an atom taken as 0.1 Å, the first-order changes of length include +0.10 Å for Ga–F (1.90 Å long) and −0.02 Å for Ca–F (2.26 Å long).", "Polar modes are given at their transverse frequencies, with only the Raman area that is scattered within about 15 cm⁻¹ of those. Their longitudinal and oblique waves scatter at other frequencies, up to 513 cm⁻¹, and are left out of the lines, the total and the shares."]}, "run_times": {"this_property": ["r²SCAN DFPT Γ-point phonons, permittivity and Born charges with their ground state (9 atoms, 4×4×4 k-mesh, further k-points of its own for the field's response): 9 s on 16 vCPUs (AMD EPYC).", "r²SCAN DFPT Raman tensors and χ⁽²⁾ with their ground state (9 atoms, 3×3×3 k-mesh, 4×4×4 k-mesh for the density and further k-points of its own for the field's response): 31 s on 16 vCPUs (Intel Xeon).", "Together these used 11 vCPU-minutes."]}}